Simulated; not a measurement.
{"formula": "AgAlO2", "space_group": "Pna2_1", "property": "band gap", "method": {"name": "HSE06, without phonons or spin–orbit coupling, but for the values that name the coupling", "program": "dft", "known_error": "In our tests on 80 compounds of Cu or Ag, HSE06 missed the measured gap by 0.35 eV on average, and was usually too narrow."}, "notes": ["Coordinates of k are in the reciprocal axes of the conventional cell.", "The remaining notes are on the crystal's structure and ground state.", "A real form can lie above another if it is made at high pressure or temperature. DFT can also misrank two forms, as r²SCAN puts rutile above anatase, and hcp Co above bcc."], "values": {"band_gap_eV": 2.39, "gap_type": "indirect", "valence_top_at": "zone-boundary point k = (0, 0.5, 0.5)", "conduction_bottom_at": "Γ", "least_direct_gap_eV": 2.64, "least_direct_gap_at": "Γ", "band_gap_with_spin_orbit_eV": 2.34}, "structure": {"cell": {"a": 5.394, "b": 6.969, "c": 5.418}, "sites": [["Ag", "4a", 0.0534, 0.1351, 0], ["Al", "4a", 0.0644, 0.6246, -0.0004], ["O", "4a", 0.0313, 0.5682, 0.3142], ["O", "4a", 0.1216, 0.1735, 0.4353]], "relaxed_in": "r²SCAN", "starting_structure": "a measured one from the Crystallography Open Database"}, "measured": ["The measured optical gap is 2.8 ± 0.1 eV, at an unstated temperature, by diffuse reflectance, on a powder, taken here to be of the form with space group Pna2_1 (Ouyang et al., The Journal of Physical Chemistry B, 2006).", "Another published value of the optical gap is 2.95 eV, at an unstated temperature, on a powder, taken here to be of the form with space group Pna2_1 (Ouyang et al., The Journal of Physical Chemistry C, 2008).", "A measured optical gap includes the effect of vibrations, which usually narrow it, by as much as 1 eV in the widest gaps. The exciton's binding lowers it too, and only some calculations include that. It can lie above a calculated one where the gap is indirect or forbidden, or where it is read from a Tauc plot, which depends on the kind of transition that is assumed."], "ground_state": {"method": "r²SCAN", "program": "dft", "energy_above_hull_meV_per_atom": 83, "band_gap_eV": 1.28, "magnetic_order": "none"}, "notes_on_the_results": {"notes": ["The gap with spin–orbit coupling is HSE06's, less the 0.05 eV that the coupling takes from the gap in r²SCAN on this structure.", "The remaining notes are on the crystal's structure and ground state.", "The crystal lies 83 meV per atom above another structure of this formula, a measured one (COD 1509232) in space group P6_3/mmc."]}, "run_times": {"this_property": ["HSE06 single point (16 atoms, 90 k-points): 36 s on 16 vCPUs (AMD EPYC).", "r²SCAN+SOC single point with band energies (16 atoms, 54 k-points, with a search for the band edges): 2.2 min on 16 vCPUs (AMD EPYC).", "Together these used 45 vCPU-minutes.", "Of these, the runs added for a study of the band edges with spin–orbit coupling used 35 vCPU-minutes."]}}